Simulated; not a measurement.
{"material": "amorphous Ge₂₇In₁₈Se₂₉Te₂₆", "family": "infrared chalcogenide glasses", "design": {"base": "Ge", "second": "In", "second_percent": 18, "third": "Te", "third_percent": 26, "fourth": "Se", "fourth_percent": 29}, "nominal_atomic_percent": {"Ge": 27.0, "In": 18.0, "Se": 29.0, "Te": 26.0}, "method": "A learned potential (a NEP) cooled 6 melts of about 100 atoms (starting temperature 1200 K) at 0.7 to 6.3 K/ps, under 0.3 GPa, and another, PET-MAD, annealed them. r²SCAN+rVV10 then relaxed each glass's atoms and volume at 0 K. The melts were cooled under a load, which was chosen to bring six trial glasses near their measured densities. So fast a quench leaves more disorder than a real glass has, and the composition may really crystallise or unmix. VASP then calculated the cells in r²SCAN+rVV10 at one k-point, without spin. A cell counts as relaxed if no force is over 0.15 eV/Å. A learned potential proposes how the ions follow a strain or a field, and directions in which it slides are pinned. That can leave one cell's modulus a fifth too high. The moduli are Voigt's averages, an upper bound. Neighbours are counted within 0.4 Å of the sum of their covalent radii but not across four-membered rings, and their means are over the atoms. The mean bond length averages each kind of bond's median. The formation energy is from the elements' crystals and molecules, whose runs had their own cutoff and k-meshes, with no correction. The electrons' responses are plain r²SCAN's. The spectrum is of independent electrons on a finer mesh, with the empty bands raised by HSE06's shift. Tauc's line is fitted where α is 100,000 to 400,000 per cm. The index is at 1550 nm, from that spectrum alone. The index leaves out the defects' absorption, below the Tauc gap or under 0.25 eV in r²SCAN. A nearly gapless cell's index can be a fifth from the others'.", "check_against_measurements": {"summary": "Against measurements on chalcogenide films and glasses, this method's mean error, and its root-mean-square error in a change, were: density 3% low and 4% (32 cases, and 1 with no value); Young's modulus 14% low and 20% (32 cases); index 7% high and 11% (18 cases); dielectric constant κ 4% high and 24% (8 cases, and 2 with no value); Tauc gap 22% low and 29% (27 cases). Over amorphous materials of all sorts, they were 1% high and 2% for 50 bond lengths, and 1% high and 13% for 53 coordination numbers. Between like materials the Tauc gap did no better than predicting no change. There were too few cases to judge dielectric constant κ. No formation energy or thermal conductivity was compared.", "properties": {"density": {"bar": "met", "least_change_taken_as_resolved": "10%"}, "Young's modulus": {"bar": "missed, with an error in a change of 20%, against a bar of 13% and 44% for predicting no change", "least_change_taken_as_resolved": "22%"}, "refractive index": {"bar": "missed, with an error in a change of 11%, against a bar of 3.5% and 22% for predicting no change", "least_change_taken_as_resolved": "13%"}, "mean bond length": {"bar": "missed, with an error in a change of 2.7% among films, against a bar of 2% and 22% for predicting no change", "least_change_taken_as_resolved": "4%"}, "mean coordination number": {"bar": "missed, with an error in a change of 13% (15% among films), against a bar of 10% and 69% for predicting no change", "least_change_taken_as_resolved": "17%"}}, "failed": {"Tauc gap, between like materials": "an error in a change of 29%, against a bar of 9% and 24% for predicting no change"}}, "remarks": ["Tauc's line is fitted to the cells' mean r²SCAN spectrum of independent electrons, raised by that much, where α is 100,000 to 400,000 cm⁻¹."], "density_g_per_cm3": {"mean": 5.324, "standard_error": 0.022, "cells": 6}, "youngs_modulus_gpa": {"mean": 28.083, "standard_error": 1.014, "cells": 6}, "refractive_index": {"mean": 3.694, "standard_error": 0.065, "cells": 4}, "static_dielectric_constant": {"mean": 20.862, "standard_error": 0.369, "cells": 2}, "tauc_gap_ev": {"mean": 0.714, "standard_error": 0.093, "cells": 4}, "mean_coordination": {"mean": 3.21, "standard_error": 0.045, "cells": 6}, "mean_bond_length_angstrom": {"mean": 2.681, "standard_error": 0.005, "cells": 6}, "formation_energy_ev_per_atom": {"mean": -0.213, "standard_error": 0.003, "cells": 6}, "reuss_lower_bound_on_youngs_modulus_gpa": 26.731, "neighbours": {"Ge": {"Ge": {"number": 0.667, "median_distance_angstrom": 2.534}, "In": {"number": 0.074, "median_distance_angstrom": 2.741}, "Se": {"number": 1.352, "median_distance_angstrom": 2.483}, "Te": {"number": 1.414, "median_distance_angstrom": 2.733}}, "In": {"Ge": {"number": 0.111, "median_distance_angstrom": 2.741}, "Se": {"number": 2.361, "median_distance_angstrom": 2.695}, "Te": {"number": 1.759, "median_distance_angstrom": 2.864}}, "Se": {"Ge": {"number": 1.259, "median_distance_angstrom": 2.483}, "In": {"number": 1.466, "median_distance_angstrom": 2.695}}, "Te": {"Ge": {"number": 1.468, "median_distance_angstrom": 2.733}, "In": {"number": 1.218, "median_distance_angstrom": 2.864}, "Te": {"number": 0.038, "median_distance_angstrom": 2.845}}}, "spectrum": {"note": "Near and below the gap it includes the defect states that so fast a quench leaves.", "photon_energy_ev": [0.2, 0.7, 1.2, 1.7, 2.2, 2.7, 3.2, 3.7], "epsilon_2": [0.0, 1.416, 3.709, 6.568, 8.225, 10.133, 11.433, 12.065]}, "notes_on_the_results": {"remarks": ["3 of the 6 melts showed Bragg peaks at first, and ended amorphous only when cooled again, faster.", "Cell 2 gave no response to a field. Its gap in r²SCAN is under 0.25 eV, which is too narrow for a finite field.", "Cell 4 gave no response to a field. Its Born charges missed their sum rule by over 0.1 e an atom, as a stalled run's can, and it is left out.", "HSE06's highest filled and lowest empty levels at Γ, which may be a defect's, lie 0.91, 0.51, 0.80, 1.11 eV apart in the cells. It puts the six levels on each side of the gap 0.33 eV further apart, on average, than r²SCAN does.", "The cells' own indices are 3.753, 3.825, 3.702, 3.507, and those cells' mean density is 5.306 g/cm³.", "These cells' mean spectrum absorbs at the index's wavelength (α is about 10,000 cm⁻¹), so that figure is the real part."]}, "run_times": ["melt and quench on a learned NEP in LAMMPS, and an anneal on PET-MAD-S 1.6, 6 runs (100 atoms): 1,119 to 1,469 s each on 4 vCPUs (AMD EPYC).", "r²SCAN+rVV10 relaxation in VASP, 6 runs (100 atoms): 616 to 1,877 s each on 16 vCPUs (AMD EPYC).", "r²SCAN response to a field in VASP, 3 runs (100 atoms): 1,764 to 8,513 s each on 16 vCPUs (AMD EPYC).", "r²SCAN+rVV10 force constants in VASP, 2 runs (100 atoms): 509 to 758 s each on 16 vCPUs (AMD EPYC).", "r²SCAN+rVV10 elastic constants in VASP, 6 runs (100 atoms): 638 to 2,024 s each on 16 vCPUs (AMD EPYC, Intel Xeon).", "HSE06 levels in VASP, 4 runs (100 atoms): 159 to 341 s each on 16 vCPUs (AMD EPYC).", "r²SCAN optical spectrum in VASP, 4 runs (100 atoms): 400 to 593 s each on 16 vCPUs (AMD EPYC, Intel Xeon).", "r²SCAN response to a field in VASP, with no result: 130 s on 16 vCPUs (AMD EPYC)."]}